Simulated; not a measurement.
{"step": "Si–H + H in a bond of the channel → bare Si + H₂, in a cell of charge −1", "site": "a dangling bond on Si, backed by three Si (a centre of the Pb family)", "place": "0.9 Å into the Si from interface 1, Si(001) under SiO₂", "stack": "SiO₂ on Si(001)", "series": ["H that takes the H off one passivated site (at H132, a dangling bond on Si, backed by three Si (a centre of the Pb family)) in a stack of SiO₂ on Si(001), by that H", "the step X–H + H in a bond of the channel → bare X + H₂, in a cell of charge −1 (X is the site's own atom), at the dangling bonds in a stack of SiO₂ on Si(001)"], "model": "The clean cell has 258 atoms and is 12.2 × 12.2 Å in the plane. It repeats 18 Å of Si and 12 Å of amorphous SiO₂, with no vacuum. In the plane the Si has r²SCAN's lattice constant (a = 5.444 Å). The film is one small, fully bonded network of about 2.3 g/cm³, which stands in for the glass. The channel's atoms with one, two and three bonds to O number 2, 6 and 2 at interface 1, and 4, 5 and 2 at interface 2. The cell is one of 48 networks that were annealed by switching bonds under a model of springs, with six H atoms on chosen sorts of site. The learned potential PET-MAD relaxed the lowest, and r²SCAN chose among eight for a low energy, a clean gap, a small field in the channel and a usual density. The cell was aged until 47 anneals and pushes with PET-MAD proposed nothing that r²SCAN put 0.01 eV lower. r²SCAN then relaxed its atoms and its period. A real interface has many local structures, and this is only one.", "method": "Plane-wave PAW DFT in our DFT code, with waves that fade out about a cutoff of 510 eV and end at 561, the one k-point (¼, ¼, ¼) and 0.01 eV of Gaussian smearing. A model of springs sketched routes for this step, with its possible partners and the sides from which they meet. A learned potential followed those, and proposed 4 routes. The meta-GGA r²SCAN took a single point at each one's top, and relaxed the ends of each, with all atoms free in a fixed lattice. It ran a climbing-image nudged elastic band of five inner images on 3 of them, and the one with about the lowest top is given, with a preference for the named bonds and for low ends. The screened hybrid HSE06 then relaxed that route's ends and band again. The values in the double range-separated hybrid HISS are single points on HSE06's structures. A charge's periodic images are removed by this study's own solution of Komsa and Pasquarello's model for layered dielectrics. A band edge is the bulk's in the same functional, lined up by the potential in its layer. Every functional's start, top and end were solved with a search for lower electronic states. This is one step at one site of one model, and another mechanism can be lower. The energies have no vibrations, tunnelling or temperature.", "known_errors": "Against 10 measured activation energies of H₂'s reaction with dangling bonds and of the H's loss, with zero-point terms, HSE06 was 0.35 eV off on average (16% of their size). That missed our marks, but beat predicting no change between like cases. The others' mean misses were: HISS 0.36 eV (17%), r²SCAN 0.39 eV (18%). At the Si and Ge of a channel, its barriers counted from H₂ in the gas were on average 0.33 eV too low (21%), and its energies to free an H atom 0.48 eV too high (18%). Some of the measured barriers count from H₂ dissolved in the oxide, which could move that first error by 0.1 eV (6%) either way. Those are all in Si, SiGe, SiC or SiO₂, and no other material's, passivant's or step's energy was checked. This stack's HSE06 barrier for holes from Si into amorphous SiO₂, as a mean over its interfaces, is 0.74 eV (17%) under the median of 4 laboratories' measurements. This stack's HSE06 barrier for electrons from the valence edge of Si into amorphous SiO₂, as a mean over its interfaces, is 0.49 eV (12%) under the median of 2 laboratories' measurements. In 162 cases drawn at random, a wider search from another seed found a top over 0.1 eV lower in r²SCAN for 11, by up to 1.05 eV (65% of its barrier). In 124 cases, VASP's r²SCAN barrier on the same structures differed by 0.01 eV on average (0.9%). A site alone was relaxed once from the clean stack's structure, with no search for lower forms. ", "notes": ["In HSE06 and r²SCAN H260 starts on Si124 alone, and not midway in a bond.", "In r²SCAN another route's start, with the reactants placed otherwise, lies 0.19 eV under this one's, so the barrier from there is that much higher."], "conventions": "The reaction energy is the end's less the start's. Each is this route's own local minimum, with the reactants or the products side by side, and their lowest form can lie well under it. Atoms keep their numbers in the clean stack, but for added ones and the site's own H, which follow those, and z runs across the layers. Each near atom is given in one periodic image, so a bond may cross the cell's edge. An IAO charge is an atom's charge in our DFT code's intrinsic atomic orbitals. This thin cell's gap is wider than the bulk's, so it can hold a carrier on atoms that it would leave in a thick layer.", "bonds_in_HSE06": {"broken": ["Si124–H260", "Si125–H259"], "formed": ["Si124–Si127", "H259–H260"]}, "barrier_eV": {"HSE06": 0.39, "HISS": 0.54, "r²SCAN": 0.31}, "reverse_barrier_eV": {"HSE06": 0.54, "HISS": 0.65, "r²SCAN": 0.52}, "reaction_energy_eV": {"HSE06": -0.15, "HISS": -0.11, "r²SCAN": -0.21}, "eV over the neutral dangling bond alone, H₂ in the gas and an electron at the conduction edge of Si": {"start": {"HSE06": 0.07, "HISS": 0.03, "r²SCAN": 0.19}, "top": {"HSE06": 0.46, "HISS": 0.57, "r²SCAN": 0.5}, "end": {"HSE06": -0.08, "HISS": -0.08, "r²SCAN": -0.01}}, "agreement_of_the_functionals": {"spread_of_the_barrier": "0.23 eV, or 59% of HSE06's barrier", "all_give_the_reaction_energy_one_sign": true}, "paths": {"HSE06": {"distance_along_it_angstrom": [0.0, 0.47, 1.34, 2.1, 2.94, 3.61, 4.45], "uncorrected_energy_eV": [0.0, 0.01, 0.4, 0.29, 0.14, -0.03, -0.15], "lengths_angstrom": {"Si118–H260": [2.82, 2.78, 2.83, 2.94, 2.96, 3.04, 3.23], "Si124–Si127": [2.92, 2.8, 2.57, 2.45, 2.45, 2.46, 2.47], "Si124–H260": [1.53, 1.53, 1.84, 2.26, 2.6, 2.92, 3.33], "Si125–H259": [1.48, 1.48, 1.81, 2.14, 2.31, 2.43, 2.63], "H259–H260": [1.77, 1.69, 0.94, 0.79, 0.76, 0.76, 0.75]}}, "r²SCAN": {"distance_along_it_angstrom": [0.0, 0.71, 1.41, 2.13, 2.98, 3.78, 4.54], "uncorrected_energy_eV": [0.0, 0.04, 0.32, 0.26, 0.11, -0.11, -0.2], "lengths_angstrom": {"Si118–H260": [2.83, 2.78, 2.84, 2.95, 3.01, 3.08, 3.26], "Si124–Si127": [2.97, 2.78, 2.58, 2.46, 2.46, 2.47, 2.48], "Si124–H260": [1.52, 1.54, 1.85, 2.26, 2.65, 3.01, 3.36], "Si125–H259": [1.48, 1.49, 1.82, 2.11, 2.28, 2.45, 2.66], "H259–H260": [1.81, 1.6, 0.94, 0.79, 0.76, 0.75, 0.75]}}}, "hydrogen's_vibrations_in_r²SCAN": {"moving_atoms_with_all_others_held": ["H259", "H260"], "harmonic_modes_per_cm": {"start": [533, 572, 630, 759, 1972, 2173], "top": [368, 552, 896, 992, 1080, 1551], "end": [279, 364, 431, 457, 491, 4283]}, "note": "The top's unstable mode needs atoms that are held here, so it isn't among these, and the top's zero-point term keeps a mode too many.", "zero_point_energy_to_add_eV": {"barrier": {"H": -0.074, "D": -0.053}, "reverse_barrier": {"H": -0.054, "D": -0.038}, "reaction_energy": {"H": -0.021, "D": -0.015}}}, "rates": {"about": "Estimates as (kT/h) exp(−barrier/kT), with any zero-point term above, and with no entropy or tunnelling. They are for atoms that already lie as at that end, so the supply of a reactant isn't in them. A barrier under 0.15 eV has none, nor has a path with no top between its ends, or an end that is held or that lies over a dip. The isotope ratio is from the harmonic partition functions of the modes above. An error of 0.1 eV is a factor of 18 at 125 °C, and of 6 at 400 °C.", "forward at 125 °C": {"log10_per_second": {"HSE06": 8.9, "HISS": 7.0, "r²SCAN": 9.9}, "spread_in_decades": 2.9, "rate_over_that_with_D_for_every_moving_H": 1.8}, "forward at 400 °C": {"log10_per_second": {"HSE06": 10.8, "HISS": 9.7, "r²SCAN": 11.4}, "spread_in_decades": 1.7, "rate_over_that_with_D_for_every_moving_H": 1.4}, "reverse at 125 °C": {"log10_per_second": {"HSE06": 6.8, "HISS": 5.4, "r²SCAN": 7.0}, "spread_in_decades": 1.6, "rate_over_that_with_D_for_every_moving_H": 2.3}, "reverse at 400 °C": {"log10_per_second": {"HSE06": 9.5, "HISS": 8.7, "r²SCAN": 9.7}, "spread_in_decades": 1.0, "rate_over_that_with_D_for_every_moving_H": 1.8}}, "electrons_in_HSE06": {"gap of Si, eV": 1.13, "start": {"iao_charges": {"H259": -0.05, "H260": -0.18, "Si125": -0.01, "Si118": -0.07, "Si124": 0.01}, "localised orbitals over the valence edge of Si": [{"eV": 0.69, "spin": "both", "filling": 1.0, "largest_shares": {"Si127": 0.28, "H260": 0.1, "Si124": 0.07, "Si118": 0.06}}]}, "top": {"iao_charges": {"H259": 0.02, "H260": -0.15, "Si125": -0.23, "Si118": -0.09, "Si124": -0.03}, "localised orbitals over the valence edge of Si": [{"eV": 0.82, "spin": "both", "filling": 1.0, "largest_shares": {"Si125": 0.19, "H260": 0.12, "H259": 0.08, "Si127": 0.07}}]}, "end": {"iao_charges": {"H259": 0.01, "H260": -0.03, "Si125": -0.4, "Si118": -0.05, "Si124": -0.1}, "localised orbitals over the valence edge of Si": [{"eV": 0.46, "spin": "both", "filling": 1.0, "largest_shares": {"Si125": 0.43, "Si114": 0.07, "H259": 0.07}}]}}, "ends_in_HSE06": {"start": [{"atom": "H259", "bonds_angstrom": {"Si125": 1.482}}, {"atom": "H260", "bonds_angstrom": {"Si124": 1.526}}, {"atom": "Si125", "bonds_angstrom": {"H259": 1.482, "Si115": 2.337, "Si131": 2.368, "Si114": 2.399}, "bond_angles_degrees": [99.6, 102.3, 107.5, 109.0, 111.2, 126.4]}, {"atom": "Si118", "bonds_angstrom": {"Si108": 2.365, "Si129": 2.374, "Si106": 2.407, "Si124": 2.425}, "bond_angles_degrees": [94.6, 103.2, 109.4, 114.4, 116.9, 116.9]}, {"atom": "Si124", "bonds_angstrom": {"H260": 1.526, "Si113": 2.335, "Si148": 2.362, "Si118": 2.425}, "bond_angles_degrees": [83.9, 88.2, 88.4, 107.0, 108.1, 143.7]}], "end": [{"atom": "H259", "bonds_angstrom": {"H260": 0.748}}, {"atom": "H260", "bonds_angstrom": {"H259": 0.748}}, {"atom": "Si125", "bonds_angstrom": {"Si115": 2.331, "Si114": 2.373, "Si131": 2.382}, "bond_angles_degrees": [97.0, 100.8, 116.1]}, {"atom": "Si118", "bonds_angstrom": {"Si108": 2.387, "Si129": 2.391, "Si106": 2.419, "Si124": 2.448}, "bond_angles_degrees": [94.7, 98.0, 101.3, 115.5, 121.6, 125.1]}, {"atom": "Si124", "bonds_angstrom": {"Si113": 2.381, "Si148": 2.42, "Si118": 2.448, "Si127": 2.473}, "bond_angles_degrees": [101.8, 103.1, 103.4, 105.3, 109.1, 131.5]}]}, "near_atoms_in_HSE06_angstrom": {"start": {"H260": [-0.18, 0.06, -0.33], "H259": [-0.25, 1.68, 0.37], "Si124": [0.31, -1.38, -0.47], "Si148": [-0.48, -1.6, 1.74], "O207": [-1.9, -0.77, 1.86], "Si125": [-0.73, 2.8, -0.48], "Si118": [2.15, -0.54, -1.81], "O232": [0.53, -0.82, 2.75], "Si113": [-1.47, -1.78, -1.93], "Si114": [-2.5, 2.0, -1.88], "Si104": [-1.99, 0.13, -3.24], "Si106": [1.57, 1.32, -3.23], "Si115": [0.96, 3.26, -2.03], "O202": [3.29, 2.14, -0.43], "Si129": [3.87, 0.63, -0.66], "O176": [-0.73, -3.11, 2.36], "O216": [4.18, 0.19, 0.89], "Si145": [1.48, -0.89, 4.05], "Si127": [1.44, -4.07, -0.65], "O180": [1.01, 2.83, 3.3], "Si131": [-0.89, 4.5, 1.15], "O203": [3.32, 1.72, 2.91], "O251": [-1.32, 3.86, 2.62], "Si108": [2.83, -2.2, -3.35], "O198": [1.67, 0.61, 4.62], "Si156": [2.21, 2.01, 4.01], "Si153": [4.59, 1.23, 2.07], "O231": [0.53, 5.21, 1.51], "Si117": [3.31, -4.08, -2.07], "O183": [-1.95, 5.65, 0.71]}, "top, those over 0.1 Å from the start": {"H260": [0.0, 0.0, 0.0], "H259": [-0.21, 0.92, 0.0], "Si124": [0.46, -1.73, -0.44], "Si125": [-0.69, 2.61, -0.44], "Si131": [-0.88, 4.4, 1.11], "O183": [-1.95, 5.55, 0.68]}, "end, those over 0.1 Å from the start": {"H260": [1.75, 0.67, 1.25], "H259": [1.2, 1.06, 0.92], "Si124": [0.5, -1.87, -0.5], "O207": [-1.85, -0.76, 1.75], "Si125": [-0.66, 2.42, -0.35], "Si115": [0.85, 3.24, -1.93], "Si127": [1.39, -4.16, -0.74], "Si131": [-0.88, 4.32, 1.07], "O231": [0.51, 5.12, 1.42], "O183": [-1.95, 5.5, 0.66]}}, "other_routes_in_r²SCAN": ["Its top lies 0.03 eV over the given one's.", "Its top lies 0.08 eV over the given one's."], "run_times": ["r²SCAN relaxation in our DFT code (258 atoms): 66 s on 16 vCPUs (AMD EPYC).", "r²SCAN single point with a search for lower states in our DFT code, 5 runs (257 to 259 atoms): 119 to 156 s each on 16 vCPUs (AMD EPYC).", "sketches of the reaction's routes from a model of springs: 2 s on 2 vCPUs (AMD EPYC).", "searches for saddles and their ends with a learned potential, and not DFT (259 atoms): 52 s on one shared H100.", "r²SCAN single point in our DFT code, 4 runs (259 atoms): 49 to 80 s each on 16 vCPUs (AMD EPYC, Intel Xeon).", "r²SCAN relaxation of a reaction's end in our DFT code, 9 runs (257 to 259 atoms): 72 to 384 s each on 16 vCPUs (AMD EPYC, AMD EPYC 9755, Intel Xeon, Intel Xeon Platinum 8259CL).", "r²SCAN elastic band in our DFT code, 3 runs (259 atoms): 1,264 to 1,504 s each on 16 vCPUs (Intel Xeon).", "HSE06 relaxation in our DFT code (258 atoms): 20 s on one H100.", "HSE06 single point with a search for lower states in our DFT code, 2 runs (257 to 258 atoms): 34 to 38 s each on one H200.", "HSE06 relaxation of a reaction's end in our DFT code, 2 runs (259 atoms): 254 to 591 s each on 16 vCPUs (AMD EPYC, Intel Xeon).", "HSE06 elastic band in our DFT code (259 atoms): 2,670 s on 32 vCPUs (Intel Xeon).", "HSE06 single point with a search for lower states in our DFT code, 3 runs (259 atoms): 525 to 974 s each on 32 vCPUs (AMD EPYC, AMD EPYC 9755).", "HSE06 relaxation of a reaction's end in our DFT code (257 atoms): 24 s on one H200.", "HISS single point with a search for lower states in our DFT code, 3 runs (259 atoms): 785 to 1,213 s each on 32 vCPUs (AMD EPYC, Intel Xeon).", "HISS single point with a search for lower states in our DFT code, 2 runs (257 to 258 atoms): 60 to 65 s each on one H200.", "r²SCAN displacements of hydrogen in our DFT code, 3 runs (259 atoms): 270 to 1,723 s each on 16 vCPUs (AMD EPYC, Intel Xeon)."]}